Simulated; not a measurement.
{"formula": "Sc4MnRu5", "space_group": "P4/mmm", "property": "plasma frequency and Fermi velocity", "method": {"name": "r²SCAN", "program": "The DFT code and BoltzTraP2 26.3.1", "known_error": "In our tests on 28 metals, its plasma frequencies missed the measured ones by 13% in the median and were mostly too high, most of all in the magnets Fe and FeSn, at 1.7 and 2.6 times the measured."}, "notes": ["BoltzTraP2 interpolated the bands from 2079 irreducible k-points. The sums over the Fermi surface are at 300 K, without spin–orbit coupling, averaged over magnetic domains. The plasma frequency is Drude's, unscreened. All electrons are taken to have one mean free path λ, which isn't calculated. Correlations that make electrons heavier are left out.", "These are the figures of the magnetic order that is given, and can change much with that order.", "The remaining notes are on the crystal's structure and ground state.", "r²SCAN can give a metal moments that are too large, or that the real one lacks, and can choose the wrong order."], "structure": {"cell": {"a": 3.156, "c": 15.758}, "sites": [["Sc", "2g", 0, 0, 0.1951], ["Sc", "2g", 0, 0, 0.3982], ["Mn", "1a", 0, 0, 0], ["Ru", "1d", 0.5, 0.5, 0.5], ["Ru", "2h", 0.5, 0.5, 0.0881], ["Ru", "2h", 0.5, 0.5, 0.2948]], "relaxed_in": "r²SCAN", "starting_structure": "a calculated one from the Alexandria database"}, "values": {"plasma_frequency_eV": 5.33, "rms_fermi_velocity_1e5_m_per_s": 5.4, "resistivity_times_mean_free_path_1e-16_ohm_m2": 10.5, "lowest_plasma_frequency_eV": 3.58, "highest_plasma_frequency_eV": 6.01, "resistivity_times_mean_free_path_along_best_axis_1e-16_ohm_m2": 8.48, "resistivity_times_mean_free_path_along_worst_axis_1e-16_ohm_m2": 20.5}, "ground_state": {"method": "r²SCAN", "program": "dft", "energy_above_hull_meV_per_atom": 22, "magnetic_order": "antiferromagnetic"}, "notes_on_the_results": {"notes": ["The plasma frequency is 6.01 eV in the ab plane and 3.58 along c, with a root mean square of 5.33. On their own k-mesh, these sums have 0.58 states per eV and atom at the Fermi level.", "The resistivity times λ is 8.48 × 10⁻¹⁶ Ω m² in the ab plane and 20.5 along c, with a harmonic mean of 10.5."]}, "run_times": {"this_property": ["r²SCAN single point with band energies, 18 runs (20 atoms, 312 k-points, spin-polarised): from 56 s (bands at 64 k-points) to 2.9 min (bands at 272 k-points) on 16 vCPUs (AMD EPYC), summing to 31 min.", "BoltzTraP2, band interpolation and Boltzmann transport, 5 runs (20 atoms, 36 bands): from 8 s (64 irreducible k-points) to 39 s (2,079 irreducible k-points) on 4 vCPUs (AMD EPYC), summing to 82 s.", "Together these used 8.2 vCPU-hours."]}}